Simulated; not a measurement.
{"property": "XPS core-level shifts at a defect", "host": "4H-SiC", "formula": "SiC", "space_group": "P6_3mc", "defect": "F on a site of C", "symbol": "F_C(+3)", "charge": 3, "series": ["Core-level shifts of F in 4H-SiC", "Core-level shifts of the host's atoms around a guest on a site of C in 4H-SiC"], "method": "Every value is calculated by DFT, and not measured, in the plane-wave PAW program VASP 6.6.1. The cell has 160 sites, on a lattice from r²SCAN in our DFT code, with one mean-value k-point, a cutoff of 410 eV and the PAW files C, F and Si_GW. The start is the lowest state of this charge in an earlier search of many sites, shapes and spins, in r²SCAN and HSE06. Its relaxation is in the meta-GGA r²SCAN, as a closed shell. That state's bonds, charges and core levels are used to choose at most three atoms, within 5.5 Å of the defect. On that structure, r²SCAN, the screened hybrid HSE06 and the GGA PBEsol give each one's binding energy as the difference of two total energies (ΔSCF), without and with a whole core hole. Its electron leaves the cell, the valence electrons relax, and the atoms and the other core electrons are held. The hole has no spin, and there is no spin–orbit coupling. Such an energy holds a constant of the PAW file, so only its shift is given, from a reference in the same supercell. Our own code aligns each cell with the perfect one by its far atoms' core levels, and takes out the potential of a charged defect's images, as Kumagai and Oba's point charges (Phys. Rev. B 89, 195205) in the crystal's calculated static permittivity. Bader charges are from critic2, with the smooth valence density summed in the whole density's basins, so they can differ from all-electron ones. The warm-ups start from neutral atoms' density, which in a charged cell draws a harmless warning from VASP's mixer (BRMIX).", "definitions": "A positive shift is to a higher binding energy. It's that between two peaks of one sample, with one Fermi level, in the limit of few defects. A defect that moves the Fermi level also moves all the peaks together, which isn't counted. A charged defect's own potential is counted, with no screening by free carriers or by a nearby defect of the other sign. The initial-state part is from the Kohn–Sham core level in the ground state, and the screening part is the rest, which is negative where the electrons screen the hole better than at the reference. The final state is the one that an SCF with a closed shell reached, and there are no satellites, widths or intensities. Few atoms lie beside a dilute defect, so a shift doesn't show that its peak could be seen. A small v is a vacancy.", "lab_check": "This method missed its lab check, whose mark was a mean miss of 25%. On 36 shifts of a host's atom with one or two known bonds changed, r²SCAN's mean miss was 0.63 eV, or 56% of the measured shifts' mean size (59% in HSE06 and 52% in PBEsol). Of the 34 that were measured at 0.3 eV or more, it gave 33 the right sign and 1 almost no shift, but it gave the smaller shift of Si–H in silicon the wrong sign. All are lines of O, C, Si, Ge or As, so no metal's line was checked, and none was measured at a lone defect in a bulk crystal. They are of the same bond at a surface, at an interface or in a film, where its strain, screening and charge differ. Our shift was too large in 13 of the 14 where our defect was charged (mostly O–H), and too small in 15 of the 22 where it was neutral. On 6 shifts between two forms of a guest, mostly in heavily doped or implanted samples, r²SCAN's mean miss was 2.55 eV (89%), with every sign right. Most of that miss is from two shifts in SiO₂ between forms of opposite charge, which it made about 2.5 times too large.", "known_error": "In our tests in r²SCAN, a cell about twice as large moved 35 shifts at 16 charged defects by a mean 0.02 eV (1.5% of their mean size) and at most 0.08, and 12 shifts at 6 neutral ones by a mean 0.04 eV (6%) and at most 0.15, at a deep defect in silicon. A cutoff of 600 eV with harder PAW files for the light elements moved 20 shifts by a mean 0.01 eV (0.7%). Like atoms' core levels in the perfect cells differ by up to 0.04 eV, and mostly by under 0.01, so a shift of under 0.1 eV means little. Searching 61 defects again, with three times the random moves, found a lower state at 7 of their 183 stable charges (4%).", "notes": ["In our tests on a few gas molecules, the frozen core of this PAW file for Si made Si 2p shifts about 10% larger than all-electron ΔSCF's in PySCF with bonds to F or Cl, and about 20% with bonds to O."], "lines": [{"line": "F 1s", "atom": "F1", "which": "the defect's own F", "neighbours_in_r²SCAN": "4 Si at 1.88 to 2.33 Å", "Bader_charge_in_r²SCAN_e": -0.92, "against": "the line of F_C(+1) in the same crystal", "shift_eV": {"r²SCAN": 0.82, "HSE06": 0.87, "PBEsol": 0.75}, "agreement_between_methods": "The three methods agree on the sign. They span 0.12 eV, or 15% of their mean size.", "parts_in_r²SCAN_eV": {"initial_state": 1.31, "screening": -0.49}, "alignment_and_images_included_in_r²SCAN_eV": 0.65, "reference_sites_in_r²SCAN": [{"neighbours": "2 Si at 1.79 to 1.80 Å", "Bader_charge_e": -0.99}]}, {"line": "Si 2p", "atom": "Si2", "which": "the Si whose bonds the defect changes most, or one of several such, which is on or near a site of its own, 1.9 Å from the nearest part of the defect", "neighbours_in_r²SCAN": "3 C at 1.82 to 1.83 Å and 1 F at 1.88 Å", "Bader_charge_in_r²SCAN_e": 2.79, "against": "the line of Si on the same kind of site in the perfect crystal", "shift_eV": {"r²SCAN": 2.26, "HSE06": 2.31, "PBEsol": 2.14}, "shift_from_the_mean_line_of_all_its_sites_eV": {"r²SCAN": 2.24, "HSE06": 2.29, "PBEsol": 2.11}, "agreement_between_methods": "The three methods agree on the sign. They span 0.17 eV, or 8% of their mean size.", "parts_in_r²SCAN_eV": {"initial_state": 2.15, "screening": 0.11}, "alignment_and_images_included_in_r²SCAN_eV": 0.97, "reference_sites_in_r²SCAN": [{"is_this_atom's": true, "share": 0.5, "neighbours": "4 C at 1.88 to 1.89 Å", "Bader_charge_e": 2.74, "shift_from_the_mean_eV": -0.02}, {"share": 0.5, "neighbours": "4 C at 1.89 to 1.90 Å", "Bader_charge_e": 2.73, "shift_from_the_mean_eV": 0.02}]}, {"line": "C 1s", "atom": "C17", "which": "of the C at and around the defect, the one with the largest initial-state shift, which is on or near a site of its own, 3.2 Å from the nearest part of the defect", "neighbours_in_r²SCAN": "4 Si at 1.81 to 1.94 Å", "Bader_charge_in_r²SCAN_e": -2.71, "against": "the line of C on the same kind of site in the perfect crystal", "shift_eV": {"r²SCAN": 1.47, "HSE06": 1.48, "PBEsol": 1.42}, "shift_from_the_mean_line_of_all_its_sites_eV": {"r²SCAN": 1.44, "HSE06": 1.46, "PBEsol": 1.39}, "agreement_between_methods": "The three methods agree on the sign. They span 0.06 eV, or 4% of their mean size.", "parts_in_r²SCAN_eV": {"initial_state": 1.51, "screening": -0.04}, "alignment_and_images_included_in_r²SCAN_eV": 0.92, "reference_sites_in_r²SCAN": [{"is_this_atom's": true, "share": 0.5, "neighbours": "4 Si at 1.88 to 1.90 Å", "Bader_charge_e": -2.73, "shift_from_the_mean_eV": -0.03}, {"share": 0.5, "neighbours": "4 Si at 1.89 Å", "Bader_charge_e": -2.73, "shift_from_the_mean_eV": 0.03}]}], "structure_in_r²SCAN": {"shape": "One F lies on a 4-fold site of C, with 4 Si at 1.88 to 2.33 Å. The site of C that holds F is of kind 1 of 2, which has 4 Si at 1.88 to 1.90 Å in the perfect crystal.", "largest_force_eV_per_Å": 0.04, "triplet_above_the_closed_shell_at_this_structure_and_k_point_eV": 2.03, "nearest_and_most_shifted_atoms": {"columns": "atom, x, y and z (Å from the defect's middle), Bader charge (e), and initial-state shift (eV; C 1s, F 1s and Si 2p) from its own site in the perfect crystal, or for one of the defect's own atoms from its reference", "rows": ["F1 0.000 0.000 0.000 -0.92 +1.31", "Si2 -1.536 0.882 0.620 +2.79 +2.15", "Si3 1.985 0.953 0.672 +2.67 +2.09", "Si4 0.163 -2.202 0.672 +2.67 +2.09", "Si5 0.164 -0.099 -2.321 +2.66 +2.05", "C6 -1.358 0.779 2.439 -2.73 +1.28", "C7 -1.361 2.561 -0.076 -2.72 +1.30", "C8 -2.900 -0.109 -0.077 -2.73 +1.29", "C9 -1.380 0.793 -2.602 -2.72 +1.41", "C10 1.706 2.572 -0.077 -2.72 +1.45", "C11 1.707 0.783 2.452 -2.72 +1.44", "C12 0.172 -1.877 2.452 -2.72 +1.44", "C13 -1.377 -2.770 -0.077 -2.72 +1.45", "C14 1.716 0.791 -2.594 -2.72 +1.46", "C15 0.169 -1.887 -2.594 -2.72 +1.46", "C16 3.240 -0.109 -0.078 -2.71 +1.51", "C17 1.712 -2.757 -0.078 -2.71 +1.51"]}, "references": {"F_C(+1)": "One F lies 0.86 Å from a 4-fold site of C, with 2 Si at 1.79 to 1.80 Å. The site of C that holds F is of kind 2 of 2, which has 4 Si at 1.89 Å in the perfect crystal."}, "primitive_cell_Å": ["3.0779 0.0000 0.0000", "-1.5390 2.6655 0.0000", "0.0000 0.0000 10.0772"], "supercell_matrix": [[0, 4, 0], [2, -1, -1], [-5, -2, 0]], "nearest_image_Å": 12.3}, "run_times": ["r²SCAN relaxation in VASP, with core levels and a triplet's single point, 2 runs (160 atoms): 566 to 634 s each on 16 vCPUs (AMD EPYC).", "r²SCAN relaxation of the perfect cell in VASP, with core levels and Bader charges (160 atoms): 369 s on 16 vCPUs (AMD EPYC).", "r²SCAN single point in VASP, and its Bader charges in critic2, 3 runs (160 atoms): 179 to 336 s each on 16 vCPUs (AMD EPYC).", "r²SCAN single points without a core hole and with each, in VASP, from a semilocal warm-up, 4 runs (160 atoms): 379 to 830 s each on 16 vCPUs (AMD EPYC).", "HSE06 single point without a core hole, in VASP, from a semilocal warm-up, 3 runs (160 atoms): 336 to 729 s each on 16 vCPUs (AMD EPYC, Intel Xeon).", "HSE06 single point with a core hole, in VASP, from a semilocal warm-up, 8 runs (160 atoms): 397 to 921 s each on 16 vCPUs (AMD EPYC, Intel Xeon).", "PBEsol single points without a core hole and with each, in VASP, from a semilocal warm-up, 4 runs (160 atoms): 191 to 322 s each on 16 vCPUs (AMD EPYC).", "PBEsol single point without a core hole, in VASP, from a semilocal warm-up (160 atoms): 72 s on 16 vCPUs (AMD EPYC)."]}